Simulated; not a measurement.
{"material": "KTaO₃/KSbO₃ on KTaO₃(001)", "family": "junctions of perovskite oxides", "design": {"substrate": "KTaO3", "face": "001", "first": "KTaO3", "second": "KSbO3"}, "method": "PAW at 520 eV. Each layer is relaxed in r²SCAN as a strained bulk crystal. Its band edges are those of a dielectric-dependent hybrid, which is PBE0 with its share of exact exchange set once to the inverse of the layer's electronic permittivity in r²SCAN. r²SCAN adds the shifts from a finer k-mesh and from spin–orbit coupling. The potentials at the atoms of an r²SCAN superlattice line up the two layers, whose middles are held while the interfaces relax, and the barriers are the mean of its two interfaces'.", "check_against_measurements": {"summary": "The barrier for holes was compared with five measured junctions (Schafranek et al., 2011; Treske et al., 2015; Baniecki et al., 2017; Kim et al., 2019; Hoffmann et al., 2026), which are too few for a verdict. Two of the five are photoemission values that their authors think 0.3 and 0.4 eV too small, and two more junctions were left out since laboratories disagree. Its mean error was 0.58 eV in a value, more than the measured values' mean size of 0.34 eV, and 0.43 eV in a change between two junctions, which beats predicting no change (0.73 eV) only through one of the five. Two barriers calculated as 1.1 eV were measured as 0.16 and 0.30 eV, and one calculated as −0.54 eV as 0.15 eV. HSE06, which hadn't been chosen beforehand, did better on the same five, with 0.37 eV in a value and 0.16 eV in a change. The barrier for electrons did worse than predicting no change, with a mean error of 1.2 eV on six junctions, whose values were derived from valence offsets and gaps, or from tunnelling fits that their authors call underestimates (Kim et al., 2017 and 2019; Cho et al., 2021). Alloys and the gaps are unchecked.", "properties": {"barrier for holes": {"bar": "missed, with too few cases, an error in a change of 0.43 eV, against a bar of 0.35 and 0.73 for predicting no change, and an error in a value of 0.58 eV, against a bar of 0.17", "least_change_taken_as_resolved": "0.75 eV"}}, "failed": {"barrier for electrons": "an error in a change of 0.83 eV, against a bar of 0.13 and 0.27 for predicting no change"}}, "no_result": "A layer has next to no gap in r²SCAN, so it has no permittivity to set the hybrid by.", "run_times": ["r²SCAN relaxation of a strained layer in the DFT code, 4 runs (20 atoms): 20 to 51 s each on 16 vCPUs (AMD EPYC, Intel Xeon).", "r²SCAN bands and permittivity of a strained layer in the DFT code (20 atoms): 50 s on 16 vCPUs (AMD EPYC).", "r²SCAN bands and permittivity of a strained layer in the DFT code, with no result: 8 s on 16 vCPUs (AMD EPYC).", "r²SCAN relaxation of the superlattice (120 atoms): 272 s on 16 vCPUs (Intel Xeon)."]}